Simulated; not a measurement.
{"formula": "BaNiIrCu", "space_group": "R3m", "property": "orbital make-up of the electronic states", "method": {"name": "r²SCAN, with Löwdin's projections of the states", "program": "our DFT code", "known_error": "In our tests on 61 crystals, our DFT code and VASP agreed within 0.05 eV on a centre and 1 point on a share nine times in ten, but another choice of orbitals often changes a share by 10 to 60% of itself, and typically moves a centre by 0.1 eV, or by 0.3 for an early metal's d and 0.7 for a metal's p."}, "notes": ["Our DFT code projects the states on free atoms' orbitals, made orthogonal by Löwdin's method, and our own script averages over energy, so counts and shares are approximate.", "A shell's centre is the mean energy of the middle 80% of its filled states, over all its element's atoms, and its marks are the means around their 10% and 90% points. Its count includes its share of the bonds, so a formally empty shell has one too.", "Energies are from the Fermi level, and states are counted down to −12 eV, or −17 for Ba 5p. A shell may have gaps between its marks, so its centre is a mean and needn't be a level. Weight in a distant band can pull a mark far out, and the centre too.", "Densities of states are of both spins, and are converged to about 5%, except beside narrow peaks and in dips. Those at the Fermi level are averaged over about 0.1 eV, so beside a steep edge they take in its tail.", "The rest of the states lies in shells that aren't named, such as most elements' outer s, or in no orbital, as between the atoms. Most metals' empty p shells aren't projected on, so their neighbours' counts and shares take in part of that weight.", "The empty d shell of Ba is projected on for the shares, and not for the counts.", "The d shell of Ba is wide enough to take in part of the neighbours' states, so its weight at the Fermi level can be too high.", "These states are calculated without spin–orbit coupling, which would split Ba 5p and Ir 5d."], "structure": {"cell": {"a": 4.236, "c": 16.201}, "sites": [["Ba", "3a", 0, 0, 0], ["Ni", "3a", 0, 0, 0.1821], ["Ir", "3a", 0, 0, 0.5052], ["Cu", "3a", 0, 0, 0.8151]], "relaxed_in": "r²SCAN", "starting_structure": "a calculated one from the Alexandria database"}, "values": {"filled_shells": {"Ba 5p": {"electrons_per_atom": 6.0, "centre_eV": -13.6, "lower_mark_eV": -13.9, "upper_mark_eV": -13.3}, "Ni 3d": {"electrons_per_atom": 8.9, "centre_eV": -1.77, "lower_mark_eV": -3.7, "upper_mark_eV": -0.5}, "Ir 5d": {"electrons_per_atom": 8.4, "centre_eV": -2.42, "lower_mark_eV": -4.7, "upper_mark_eV": -0.5}, "Cu 3d": {"electrons_per_atom": 9.7, "centre_eV": -3.16, "lower_mark_eV": -4.5, "upper_mark_eV": -1.7}}, "states_at_the_fermi_level_per_eV_per_atom": 0.42, "mean_states_per_eV_per_atom_in_ranges_from_the_fermi_level": {"−1.5 to 0 eV": 1.26, "−0.3 to 0 eV": 0.63, "0 to 0.3 eV": 0.46, "0 to 1.5 eV": 0.58}, "shares_at_the_fermi_level_percent": {"Ir 5d": 40, "Ni 3d": 29, "Cu 3d": 12, "Ba 5d": 5, "the rest": 15}, "states_at_the_fermi_level_per_eV_per_atom_of_its_element": {"Ba 5d": 0.085, "Ni 3d": 0.49, "Ir 5d": 0.68, "Cu 3d": 0.2}}, "ground_state": {"method": "r²SCAN", "program": "our DFT code", "energy_above_hull_meV_per_atom": 38, "magnetic_order": "none"}, "notes_on_the_results": {"notes": ["Within 1.5 eV of the Fermi level the density of states, per eV and atom and averaged over about 0.1 eV, is highest (2.35) at −0.35 eV. It stays above half of that from −0.47 to −0.23 eV. Within 1.5 eV of the Fermi level it is lowest (0.39) at −0.10 eV."]}, "run_times": {"this_property": ["Our DFT code, r²SCAN single point with density of states, 2 runs (4 atoms, 10×10×10 k-mesh, 18×18×18 k-mesh for the density of states): 65 to 87 s each on 4 vCPUs (AMD EPYC).", "Of these, the runs added for the analysis of the shells (methods run: r²SCAN) used 4.3 vCPU-minutes.", "Of these, the runs added for the analysis of the Fermi level (methods run: r²SCAN) used 5.8 vCPU-minutes.", "A calculation may also rest on runs that weren't added for it."]}}